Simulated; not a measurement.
{"formula": "Y6SiAs2S3", "space_group": "C2/m", "property": "Bader charges", "method": {"name": "r²SCAN, with Bader's analysis of the density", "program": "our DFT code", "known_error": "In our tests on over 100 crystals, our DFT code's and VASP's mean charges of an element differed by 0.01 e in the median, and by about 0.3 e at most, in perchlorates, where our DFT code's match a calculation with all the electrons."}, "notes": ["Sites are numbered by element in the order of the structure's list, and are given only where an element's atoms differ by 0.05 e or more.", "A Bader charge is not an oxidation state: in a salt it's usually smaller, and in an alloy it also counts how the atoms share the space.", "Our own script averages the atoms' charges, and gives any maximum of the density on a bond between two like atoms of a non-metal or metalloid to those atoms.", "Electrons between the atoms, as in an electride, count as an atom's unless the density has a maximum there."], "values": {"mean_charges_e": {"Y": 1.78, "Si": -2.13, "As": -1.91, "S": -1.58}, "charges_of_unlike_sites_e": {"Y1": 1.78, "Y2": 1.82, "Y3": 1.75}, "mean_basin_volumes_Å3": {"Y": 15.6, "Si": 32.8, "As": 32.3, "S": 28.9}}, "structure": {"cell": {"a": 17.544, "b": 4.031, "c": 8.052, "beta": 102.94}, "sites": [["Y", "4i", 0.1639, 0, 0.0815], ["Y", "4i", 0.1665, 0, 0.5828], ["Y", "4i", 0.4996, 0, 0.2448], ["Si", "2a", 0, 0, 0], ["As", "4i", 0.3327, 0, 0.6654], ["S", "2c", 0, 0, 0.5], ["S", "4i", 0.332, 0, 0.1676]], "relaxed_in": "r²SCAN", "starting_structure": "a calculated one from the Alexandria database"}, "ground_state": {"method": "r²SCAN", "program": "our DFT code", "energy_above_hull_meV_per_atom": 18, "magnetic_order": "none"}, "run_times": {"this_property": ["Our DFT code, r²SCAN single point with Bader charges (12 atoms, 288 k-points): 9 s on 16 vCPUs (AMD EPYC)."]}}